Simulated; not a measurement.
{"formula": "LiMnPO4", "space_group": "Pnma", "property": "the electronic and static permittivities, Born charges and optical vibrations at Γ", "method": {"name": "the dielectric response, starting from the crystal as relaxed in r²SCANh", "program": "our DFT code", "run_in": "r²SCAN, with HSE06's ε∞", "as_run": ["A magnet's response isn't set up here in r²SCANh, so the crystal was relaxed again in r²SCAN. Its cell is then 0.4% larger, and its gap on the k-mesh is 3.56 eV."], "in_general": "Perturbation theory gives the electronic permittivity and, except in most magnets, the Born charges. Where it can't take the ground state's functional, another stands in. Harmonic vibrations give the ions' part. Against measurements, r²SCAN's electronic permittivity was typically 5% off (HSE06's 2%), at worst 31% high or 66% low, and the top frequency 3%. Across 120 crystals, r²SCAN's static permittivity was typically 4% off below 20, and 21% above. Our DFT code gives the electrons' response and force constants. A repeat uses VASP. Our own scripts take slopes where runs give only forces or Berry phases, impose symmetry and sum rules, find the modes, and apply Gonze and Lee's formulas.", "caveats": ["Our DFT code calculated the vibrations at Γ and the Born charges in r²SCAN, from the forces and the Berry phases with atoms moved, for the relaxed crystal, in its magnetic order. Perturbation theory here doesn't take that functional with spin, so the electronic permittivity is HSE06's, on the same structure. In our tests HSE06's electronic permittivity was 5% below the measured one in MnO, and 7 to 25% below PBEsol+U's in four oxides."]}, "notes": ["A magnet's response isn't set up here in r²SCANh, so the crystal was relaxed again in r²SCAN. Its cell is then 0.4% larger, and its gap on the k-mesh is 3.56 eV.", "Our DFT code calculated the vibrations at Γ and the Born charges in r²SCAN, from the forces and the Berry phases with atoms moved, for the relaxed crystal, in its magnetic order. Perturbation theory here doesn't take that functional with spin, so the electronic permittivity is HSE06's, on the same structure. In our tests HSE06's electronic permittivity was 5% below the measured one in MnO, and 7 to 25% below PBEsol+U's in four oxides."], "structure": {"cell": {"a": 10.394, "b": 6.08, "c": 4.714}, "sites": [["Li", "4a", 0, 0, 0], ["Mn", "4c", 0.2192, 0.25, 0.4717], ["P", "4c", 0.4084, 0.25, 0.9097], ["O", "4c", 0.0455, 0.25, 0.7131], ["O", "4c", 0.405, 0.25, 0.2321], ["O", "8d", 0.1612, 0.5487, 0.2778]], "relaxed_in": "r²SCANh", "starting_structure": "a measured one from the Crystallography Open Database"}, "values": {"electronic_permittivity": "2.8 (in HSE06, on the structure from r²SCAN)", "static_permittivity": 9.3, "refractive_index": "1.674 (in HSE06, on the structure from r²SCAN)", "birefringence": "0.013 (in HSE06, on the structure from r²SCAN)", "lowest_optical_vibration_at_Γ_in_cm⁻¹": "88 (in r²SCAN)", "highest_vibration_at_Γ_without_the_longitudinal_shift_in_cm⁻¹": "1128 (in r²SCAN)", "highest_vibration_at_Γ_with_the_longitudinal_shift_in_cm⁻¹": 1167}, "notes_on_the_results": {"notes": ["Electronic permittivity ε∞, with the ions held: 2.82 along a, 2.81 along b and 2.78 along c, with a mean of 2.80. Well below the gap and above the vibrations, the mean gives a refractive index of 1.674, and the birefringence is 0.013.", "Born charges in e, as means over directions: Li +1.11 (principal values +0.83, +1.16 and +1.34), Mn +2.44 (principal values +2.14, +2.56 and +2.61), P +3.36, O1 −1.71 (principal values −2.49, −1.39 and −1.26), O2 −1.66 (principal values −2.44, −1.36 and −1.19), O3 −1.77 (principal values −2.45, −1.68 and −1.17).", "Static permittivity, with the ions free and the cell held: 9.48 along a, 10.0 along b and 8.30 along c, with a mean of 9.27. Of the 6.47 that the ions add to the mean, 1.35 comes from the vibration at 233 cm⁻¹ (kinetic energy 36% Mn, 27% O and 27% Li), 1.26 from that at 139 cm⁻¹ (73% Li and 20% O) and 0.61 from that at 223 cm⁻¹ (49% O, 23% Mn and 19% Li). The lowest vibration that adds 0.1 or more is at 128 cm⁻¹ (52% O, 26% P and 16% Li), and adds 0.25. The polar vibrations' mean frequency, weighted by what each adds and taken over inverse squares, is 205 cm⁻¹.", "Optical vibrations at Γ, without the longitudinal shift, run from 88 to 1128 cm⁻¹, and number 81. The lowest one's kinetic energy is 43% O, 25% P and 23% Mn, and the highest one's 56% O and 43% P. With the field that a long polar wave brings, the highest frequency in any direction is 1167 cm⁻¹.", "For comparison, the crystal was relaxed again and calculated wholly in PBEsol, with a U of 3.9 eV on Mn. Its volume there is 1.0% larger. That gives a mean electronic permittivity of 3.04 and a static one of 9.74, with the lowest vibration at 86 cm⁻¹."]}, "run_times": {"this_calculation": ["Our DFT code, r²SCAN single point (28 atoms, 36 k-points, spin-polarised): 21 s on 4 vCPUs (AMD EPYC).", "Our DFT code, r²SCAN single point (28 atoms, 126 k-points, spin-polarised): 26 s on 16 vCPUs (Intel Xeon).", "Our DFT code, r²SCAN relaxation (28 atoms, 36 k-points, spin-polarised, 6 steps): 13 s on 16 vCPUs (AMD EPYC).", "Our DFT code, r²SCAN single point with band energies, 3 runs (28 atoms, 126 k-points, spin-polarised): from 26 s (bands at 7 k-points) to 51 s (bands at 73 k-points) on 16 vCPUs, summing to 1.8 min.", "Our DFT code, r²SCAN finite-difference Γ-point phonons with their ground state (28 atoms, 36 k-points, spin-polarised): 24 min on 16 vCPUs (Intel Xeon).", "Our DFT code, r²SCAN single point with Berry-phase polarisation, 26 runs (28 atoms, 60 k-points, spin-polarised): 39 s to 3.2 min each on 16 vCPUs, summing to 40 min.", "Our DFT code, HSE06 single point (28 atoms, 8 k-points, spin-polarised): 34 s on 16 vCPUs (AMD EPYC).", "Our DFT code, HSE06 DFPT permittivity and Born charges with their ground state (28 atoms, 8 k-points, spin-polarised): 4.8 min on 16 vCPUs (AMD EPYC).", "Our DFT code, PBEsol+U single point (28 atoms, 36 k-points, spin-polarised): 20 s on 4 vCPUs (AMD EPYC).", "Our DFT code, PBEsol+U single point (28 atoms, 126 k-points, spin-polarised): 15 s on 16 vCPUs (AMD EPYC).", "Our DFT code, PBEsol+U relaxation (28 atoms, 36 k-points, spin-polarised, 6 steps): 16 s on 16 vCPUs (Intel Xeon).", "Our DFT code, PBEsol+U single point with band energies, 3 runs (28 atoms, 126 k-points, spin-polarised): from 15 s (bands at 15 k-points) to 45 s (bands at 73 k-points) on 16 vCPUs (AMD EPYC), summing to 77 s.", "Our DFT code, PBEsol+U DFPT Γ-point phonons, permittivity and Born charges with their ground state (28 atoms, 36 k-points, spin-polarised): 20 min on 16 vCPUs (Intel Xeon).", "Together these used 25 vCPU-hours."]}}